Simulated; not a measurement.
{"formula": "SrCO3", "space_group": "Pmmn", "property": "Seebeck coefficient against doping and temperature", "of": {"carriers": "electrons"}, "method": {"name": "Boltzmann equation at a constant relaxation time, on HSE06's bands with spin–orbit coupling, as our own script fitted them to its levels and r²SCAN's", "program": "The DFT code and BoltzTraP2 26.3.1", "known_error": "In our only tests with gaps over 1 eV in r²SCAN, on three oxides and TiCoSb, whose gaps reach 2.2 eV, it fell short of all 14 measured coefficients, typically by a third."}, "notes": ["BoltzTraP2 interpolated the bands from 329 k-points that symmetry leaves distinct, and misses further points near the edges by about 1 meV.", "Each mass is that of one parabolic band with as many electrons and the same conductivity or Seebeck coefficient.", "The values without an axis are for grains of all orientations side by side.", "While one sign of carrier conducts, the coefficient depends on how the relaxation time changes with energy, and not on its length. The second set of values has scattering in proportion to the density of states, which in doped crystals missed measurements by more, nearly always falling short, and sometimes had the wrong sign.", "Doping only moves the Fermi level in the static crystal's bands, which is crude at 10²¹ per cm³. Phonon drag and polarons are left out, and whether the crystal can be so doped or so heated isn't calculated.", "The remaining notes are on the crystal's structure and ground state.", "The gap in r²SCAN is typically 20 to 30% too narrow, by our tests."], "caution": "Some of these results are doubtful; see the notes after them.", "structure": {"origin_choice": 2, "cell": {"a": 5.014, "b": 5.212, "c": 4.449}, "sites": [["Sr", "2a", 0.25, 0.25, 0.1191], ["C", "2b", 0.25, 0.75, 0.4941], ["O", "2b", 0.25, 0.75, 0.2034], ["O", "4e", 0.25, 0.5356, 0.6361]], "relaxed_in": "r²SCAN", "starting_structure": "a calculated one from the Open Quantum Materials Database"}, "values": {"net_doping_per_cm3": [1e+18, 1e+19, 1e+20, 1e+21], "seebeck_coefficient_microvolt_per_K": {"300 K": [-770, -572, -376, -189], "600 K": [-842, -644, -446, -248], "900 K": [-871, -673, -474, -275]}, "seebeck_coefficient_with_scattering_by_density_of_states_microvolt_per_K": {"300 K": [-678, -481, -293, -154], "600 K": [-818, -620, -423, -238], "900 K": [-871, -673, -475, -280]}, "seebeck_coefficient_by_axis_microvolt_per_K": {"a": {"300 K": [-764, -566, -370, -186], "600 K": [-835, -636, -438, -241], "900 K": [-861, -663, -464, -265]}, "b": {"300 K": [-768, -570, -374, -189], "600 K": [-840, -642, -444, -246], "900 K": [-868, -670, -472, -272]}, "c": {"300 K": [-777, -579, -382, -193], "600 K": [-850, -652, -454, -256], "900 K": [-880, -682, -483, -284]}}, "conductivity_over_relaxation_time_1e18_per_ohm_m_s": {"300 K": [0.01, 0.1, 1.0, 10], "600 K": [0.01, 0.1, 1.0, 10], "900 K": [0.01, 0.1, 1.0, 10]}, "conductivity_over_relaxation_time_by_axis_1e18_per_ohm_m_s": {"a": {"300 K": [0.011, 0.11, 1.1, 11], "600 K": [0.01, 0.1, 1.0, 10], "900 K": [0.0097, 0.097, 0.97, 9.6]}, "b": {"300 K": [0.0082, 0.082, 0.81, 7.9], "600 K": [0.0079, 0.079, 0.79, 7.8], "900 K": [0.0076, 0.076, 0.76, 7.6]}, "c": {"300 K": [0.012, 0.12, 1.2, 12], "600 K": [0.012, 0.12, 1.2, 13], "900 K": [0.013, 0.13, 1.3, 13]}}, "fermi_level_above_the_conduction_band_bottom_eV": {"300 K": [-0.15, -0.1, -0.03, 0.04], "600 K": [-0.37, -0.25, -0.13, -0.01], "900 K": [-0.61, -0.43, -0.25, -0.06]}, "conductivity_mass_in_electron_masses": {"300 K": [2.7, 2.7, 2.7, 2.8], "600 K": [2.8, 2.8, 2.8, 2.8], "900 K": [2.8, 2.8, 2.8, 2.8]}, "seebeck_mass_in_electron_masses": {"300 K": [8.5, 8.5, 8.6, 8.8], "600 K": [7.5, 7.5, 7.4, 7.2], "900 K": [6.2, 6.2, 6.2, 6.0]}, "highest_power_factor_over_relaxation_time_1e10_W_per_m_K2_s": {"300 K": 37, "600 K": 63, "900 K": 75}, "doping_at_that_power_factor_per_cm3": {"300 K": 1e+21, "600 K": 1e+21, "900 K": 1e+21}, "seebeck_coefficient_at_that_power_factor_microvolt_per_K": {"300 K": -189, "600 K": -248, "900 K": -275}, "gap_of_these_bands_eV": 6.59}, "ground_state": {"method": "r²SCAN", "program": "dft", "energy_above_hull_meV_per_atom": 91, "magnetic_order": "none"}, "notes_on_the_results": {"notes": ["The bands are r²SCAN's, corrected by a fit to HSE06's own levels at 61 k-points. Near the edges the fit misses a point that is left out of it by about 3 meV, on average.", "The bands have a gap of 6.59 eV, against a gap of 5.32 eV in r²SCAN with spin–orbit coupling.", "Within 0.3 eV of their bottom, the conduction bands have minima at the zone-boundary point k = (0.5, 0, 0) (one valley, shared by 2 bands) and at a point near k = (0.22, 0.29, 0) (4 valleys, 0.02 eV higher). Here k is in the reciprocal axes of the conventional cell. Valleys with a barrier of under 15 meV between them count as one.", "The highest power factor is sought among the dopings of 10¹⁷ to 10²¹ per cm³ that give the coefficient the carriers' own sign, and leave the Fermi level within 0.5 eV of the gap. At 300, 600 and 900 K it is still rising at one of those limits.", "The remaining notes are on the crystal's structure and ground state.", "The crystal lies 91 meV per atom above another structure of this formula, a measured one (COD 9008198) in space group Pnma."]}, "run_times": {"this_property": ["r²SCAN+SOC single point with band energies, 6 runs (10 atoms, 96 k-points): from 6 s (bands at 11 k-points) to 16 s (bands at 124 k-points) on 16 vCPUs (AMD EPYC), summing to 63 s.", "r²SCAN+SOC single point with band energies (10 atoms, 96 k-points, bands at 8 k-points): 13 s on 4 vCPUs (AMD EPYC).", "Gaussian-process model of a hybrid's correction to the bands, 3 runs: 1 s each on 4 vCPUs (AMD EPYC), summing to 3 s.", "HSE06+SOC single point with band energies, 2 runs (10 atoms, 54 k-points, light settings): 34 s (bands at 25 k-points) and 39 s (bands at 20 k-points) on 16 vCPUs (AMD EPYC).", "BoltzTraP2, band interpolation and Boltzmann transport (10 atoms, 8 bands, 329 irreducible k-points): 10 s on 4 vCPUs (AMD EPYC).", "BoltzTraP2, band interpolation and search for valleys (10 atoms, 8 bands, 329 irreducible k-points): 5 s on 4 vCPUs (AMD EPYC).", "Together these used 38 vCPU-minutes."]}}